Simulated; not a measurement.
{"formula": "Li2MnBr4", "space_group": "Cmmm", "property": "electronic permittivity and Born charges", "method": {"name": "HSE06 perturbation theory, with the ions held, on the structure from r²SCAN+U (U = 1.7 eV on Mn), in its magnetic order", "program": "dft", "known_error": "In our tests of HSE06 on 15 magnetic insulators, beside four in which it gave no value or didn't finish, the electronic permittivity was typically 6% from the measured one, and no crystal's mean error was much over 10%, except in two compounds of Eu, whose values were 20 and 51% too high."}, "notes": ["The indices and the reflectance, at normal incidence, hold well below the gap and above the vibrations, and the polarisability is by Clausius and Mossotti's relation. A single permittivity is a mean over directions, and the single index and the reflectance follow from the mean electronic permittivity. The principal indices are listed lowest first, and the birefringence is their spread.", "Tensors have x along a and y in the plane of a and b, and a Born tensor is that of the atom at its site's listed position, with a row for each direction of the field. An element's sites are numbered in the structure's order.", "The structure's stability wasn't tested in HSE06.", "The remaining notes are on the crystal's structure and ground state.", "In our tests on five chlorides and bromides, the gap in r²SCAN with a U was up to 1.5 eV too narrow.", "r²SCAN+U can choose the wrong magnetic order, or give one to a crystal that really has none."], "caution": "Some of these results are doubtful; see the notes after them.", "values": {"electronic_permittivity": 3.35, "refractive_index": 1.83, "principal_refractive_indices": [1.799, 1.829, 1.863], "birefringence": 0.064, "reflectance_below_the_gap": 0.086, "electronic_polarisability_Å3_per_formula_unit": 17.6, "electronic_permittivity_tensor": [[3.23, 0, 0], [0, 3.35, 0], [0, 0, 3.47]], "born_charges_e": [{"site": "Li", "mean": 1.24, "tensor": [[1.25, -0.27, 0], [-0.29, 1.24, 0], [0, 0, 1.24]]}, {"site": "Mn", "mean": 2.2, "tensor": [[1.77, 0, 0], [0, 2.18, 0], [0, 0, 2.64]]}, {"site": "Br1", "mean": -1.15, "tensor": [[-0.97, 0, 0], [0, -1.15, 0], [0, 0, -1.34]]}, {"site": "Br2", "mean": -1.19, "tensor": [[-1.16, 0, 0], [0, -1.18, 0], [0, 0, -1.22]]}]}, "structure": {"cell": {"a": 7.798, "b": 11.061, "c": 3.885}, "sites": [["Li", "4e", 0.25, 0.25, 0], ["Mn", "2c", 0.5, 0, 0.5], ["Br", "4g", 0.259, 0, 0], ["Br", "4j", 0, 0.2563, 0.5]], "relaxed_in": "r²SCAN+U (U = 1.7 eV on Mn)", "starting_structure": "a calculated one from the Materials Project"}, "ground_state": {"method": "r²SCAN+U", "program": "dft", "energy_above_hull_meV_per_atom": 3, "magnetic_order": "antiferromagnetic"}, "notes_on_the_results": {"notes": ["Those differ slightly, which adds to the error of any difference between the runs, and can by itself fail a check.", "The field's k-mesh was a little too coarse. So HSE06's response is corrected by half of the change that PBEsol+U shows from that mesh to a converged one, since HSE06's electronic permittivity changed by about that share in our tests. Uncorrected, the mean electronic permittivity is 3.31."]}, "run_times": {"this_property": ["HSE06 single point (14 atoms, 8 k-points, spin-polarised): 13 s on 16 vCPUs (AMD EPYC).", "HSE06 DFPT permittivity and Born charges with their ground state (14 atoms, 8 k-points, spin-polarised): 11 min on 16 vCPUs (AMD EPYC).", "PBEsol+U single point, 2 runs (14 atoms, spin-polarised): 10 s (24 k-points) and 13 s (120 k-points) on 4 vCPUs (AMD EPYC).", "PBEsol+U single point with band energies, 2 runs (14 atoms, 120 k-points, spin-polarised): 7 s (bands at 18 k-points) and 11 s (bands at 70 k-points) on 16 vCPUs (AMD EPYC).", "PBEsol+U DFPT permittivity and Born charges with their ground state (14 atoms, 8 k-points, spin-polarised): 93 s on 4 vCPUs (Intel Xeon).", "PBEsol+U DFPT permittivity and Born charges with their ground state (14 atoms, 24 k-points, further k-points of its own for the field's response, spin-polarised): 18 s on 16 vCPUs (AMD EPYC).", "Together these used 3.4 vCPU-hours."]}}